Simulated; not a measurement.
{"formula": "Rb2CuVS4", "space_group": "Fddd", "property": "an insulator's quasiparticle gap, as photoemission measures it", "method": {"name": "a repeat of G₀W₀, starting from the crystal as relaxed in r²SCAN+rVV10", "program": "VASP 6.6.1", "settings": {"start": "r²SCAN"}, "as_run": ["G₀W₀ was repeated only on a coarser k-mesh and with the smaller bases, with no estimate of the repeat's own error. The corrections for finer meshes and for the largest basis are our DFT code's in both results, and are unchecked."], "by_quantity": ["band gap, least direct gap: G₀W₀ from r²SCAN"], "the_first_calculation_in_general": "One step of many-body perturbation theory corrects a starting functional's band edges for screened exchange and correlation. Excitons, phonons and spin–orbit coupling, which usually lower absorption edges, are left out. Started from r²SCAN it averaged 0.1 eV above 24 simple solids' measured gaps, and started from HSE06 0.3, scattering by 0.2. From r²SCAN, shallow filled d levels left gaps too narrow, by 1.4 eV in CuCl and 0.5 in ZnO, probably partly because our basis is incomplete. Our DFT code calculates the quasiparticle levels. Our own scripts extrapolate them in plane waves and k-points, interpolate the corrections onto the crystal's denser bands, and for heavy atoms may estimate spin–orbit coupling from its effect in r²SCAN."}, "caution": "Some of these results are doubtful; see the notes after them.", "structure": {"origin_choice": 2, "cell": {"a": 5.405, "b": 13.221, "c": 23.186}, "sites": [["Rb", "16g", 0.125, 0.125, 0.4462], ["Cu", "8a", 0.125, 0.125, 0.125], ["V", "8b", 0.125, 0.125, 0.625], ["S", "32h", 0.1073, 0.2801, 0.9286]], "relaxed_in": "r²SCAN+rVV10", "starting_structure": "a measured one from the Crystallography Open Database"}, "values": {"band_gap_by_G₀W₀_from_r²SCAN_in_eV": 2.5, "least_direct_gap_by_G₀W₀_from_r²SCAN_in_eV": 2.77, "excess_of_the_least_direct_gap_over_the_band_gap_by_G₀W₀_from_r²SCAN_in_eV": 0.27}, "notes_on_the_results": {"notes": ["VASP repeated G₀W₀ from r²SCAN on the ground state's structure, with its own PAW files, on 3 k-points. A band edge lies off that mesh, so the two codes are taken to differ there as they do on it. VASP also repeated the runs that extrapolate the basis, up to a cutoff of 165 eV in the screening, on a coarse mesh. The corrections for finer meshes and higher cutoffs are our DFT code's.", "Band gap by G₀W₀: 2.50 eV with VASP's runs in place of those of our DFT code, against 2.49 from our DFT code alone. The least direct gap is 2.77 eV, against 2.75.", "G₀W₀ was repeated only on a coarser k-mesh and with the smaller bases, with no estimate of the repeat's own error. The corrections for finer meshes and for the largest basis are our DFT code's in both results, and are unchecked."]}, "run_times": {"this_calculation": ["VASP, G₀W₀@r²SCAN quasiparticle energies with their ground state, 2 runs (16 atoms, 3 k-points): 11 min (1,088 bands, 105 eV screening cutoff) and 18 min (1,008 bands, 100 eV screening cutoff) on 16 vCPUs.", "VASP, G₀W₀@r²SCAN quasiparticle energies with their ground state (16 atoms, 3 k-points, 2,040 bands, 165 eV screening cutoff): 21 min on 60 vCPUs (AMD EPYC).", "Together these used 29 vCPU-hours."]}}